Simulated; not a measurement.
{"formula": "Tl2TeCl6", "space_group": "Fm-3m", "property": "quasiparticle band gap", "method": {"name": "G₀W₀ from r²SCAN, without phonons or spin–orbit coupling, but for the values that name the coupling", "program": "dft", "known_error": "In our tests on nine simple compounds of Tl, Pb or Bi, G₀W₀ from r²SCAN was 0.3 eV too wide on average with spin–orbit coupling."}, "notes": ["For the gap with spin–orbit coupling, each band edge is moved as the coupling moves it in r²SCAN.", "Excitons absorb light below this gap: by some tens of meV in a covalent semiconductor, by up to several tenths of an eV in an oxide, and by 1 to 4 eV where molecular ions or separate groups, such as NO₂⁻ or VO₄³⁻, hold them.", "The DFT code gives the quasiparticle levels, and our own scripts extrapolate them in plane waves and k-points and interpolate them onto a denser mesh of k-points."], "structure": {"cell": {"a": 10.003}, "sites": [["Tl", "8c", 0.25, 0.25, 0.25], ["Te", "4a", 0, 0, 0], ["Cl", "24e", 0.2537, 0, 0]], "relaxed_in": "r²SCAN+rVV10", "starting_structure": "a measured one from the Crystallography Open Database"}, "values": {"band_gap_eV": 3.97, "gap_type": "indirect", "valence_top_at": "X", "conduction_bottom_at": "L", "least_direct_gap_eV": 4.23, "least_direct_gap_at": "L", "numerical_error_eV": 0.07, "quasiparticle_weight_at_valence_top": 0.77, "quasiparticle_weight_at_conduction_bottom": 0.8, "gap_between_the_same_states_in_r²SCAN_eV": 2.6, "gap_between_the_same_states_with_bare_exchange_eV": 8.3, "band_gap_with_spin_orbit_eV": 3.87, "least_direct_gap_with_spin_orbit_eV": 4.13}, "ground_state": {"method": "r²SCAN+rVV10", "program": "dft", "energy_above_hull_meV_per_atom": 0, "band_gap_eV": 2.59, "band_gap_with_spin_orbit_eV": 2.49, "magnetic_order": "none"}, "notes_on_the_results": {"notes": ["G₀W₀ starts from r²SCAN without rVV10, whose gap on this structure is 2.60 eV.", "On 27 k-points, with the screening and the empty bands cut off at 100 eV, G₀W₀'s gap is an unconverged 3.79 eV. Extrapolating the mesh, from 8 and 27 points, changes that by +0.02 eV. Extrapolating the basis, by runs with harder PAW files and cutoffs of up to 260 eV on a coarser mesh, and by a remainder that is fitted to higher cutoffs in small cells, changes it by +0.16 eV. The numerical error is about ±0.07 eV, mostly from the basis."]}, "run_times": {"this_property": ["G₀W₀@r²SCAN quasiparticle energies with their ground state, 5 runs (9 atoms): from 13 s (4 k-points, 610 bands, 100 eV screening cutoff) to 44 s (4 k-points, 1,254 bands, 165 eV screening cutoff) on 4 vCPUs (Intel Xeon), summing to 2.5 min.", "G₀W₀@r²SCAN quasiparticle energies with their ground state (9 atoms, 4 k-points, 2,432 bands, 260 eV screening cutoff): 63 s on 16 vCPUs (Intel Xeon).", "r²SCAN+rVV10 single point with band energies (9 atoms, 4×4×4 k-mesh, bands at 3 k-points): 7 s on 4 vCPUs (Intel Xeon).", "r²SCAN single point, 2 runs (9 atoms): 6 s (4×4×4 k-mesh) and 6 s (6×6×6 k-mesh) on 4 vCPUs (AMD EPYC).", "r²SCAN single point with band energies, 2 runs (9 atoms, 4×4×4 k-mesh): 6 s (bands at 6 k-points) and 8 s (bands at 20 k-points) on 4 vCPUs (AMD EPYC).", "r²SCAN+SOC single point with band energies (9 atoms, 4×4×4 k-mesh, with a search for the band edges over many further k-points): 7 s on 16 vCPUs (Intel Xeon).", "Together these used 31 vCPU-minutes."]}}